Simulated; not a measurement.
{"formula": "AgAuZn3", "space_group": "Pnma", "property": "relaxed structure and formation energy", "method": {"name": "r²SCAN", "program": "dft", "known_error": "On alloys and other crystals with few anions or none in our tests, it missed measured formation enthalpies by 0.05 eV per atom and volumes by 1.5% on average. Its competing phases and elements may have used any of our builds. Put on one zero, their energies agreed within 0.13 meV per atom in nine of ten, but about one magnetic run in fifty ended in another state."}, "notes": ["A learned potential took the relaxation's first steps, and DFT finished it. No distortion of lower symmetry was looked for, except any that an order of spins or orbitals brings, so the crystal may be unstable against one.", "The values with spin–orbit coupling rest on a further run, with no atom moved. All the others leave it out.", "The hull is built from a list of measured and predicted phases of these elements, in the same method. Most of those were relaxed by a learned potential and then loosely by DFT, which in a few left the potential's cell as it was.", "In our tests the cohesive energies of 22 transition metals missed by 0.4 eV per atom on average, and a compound carries its elements' errors in proportion.", "The states at the Fermi level are averaged over about 0.1 eV.", "A label such as Zn1 counts that element's sites, in the structure's order.", "The formation energy is relative to fcc Ag, fcc Au and hcp Zn.", "Our list of phases has no other structure of this formula, so none was compared."], "values": {"formation_energy_eV_per_atom": -0.088, "energy_above_hull_meV_per_atom": 58, "cohesive_energy_eV_per_atom": 2.23, "band_gap_eV": 0.0, "states_at_fermi_level_per_eV_per_atom": 0.24, "unenhanced_sommerfeld_coefficient_mJ_per_K2_per_mol_of_atoms": 0.57, "density_g_per_cm3": 10.58, "volume_Å3_per_atom": 15.73, "magnetic_order": "none", "formation_energy_with_spin_orbit_eV_per_atom": -0.094, "band_gap_with_spin_orbit_eV": 0.0, "states_at_fermi_level_with_spin_orbit_per_eV_per_atom": 0.25, "dimensions_of_bonding": 3, "is_polar": false, "nearest_neighbours_Å": {"Au–Zn": 2.56, "Zn–Zn": 2.6, "Ag–Zn": 2.79}, "neighbours": {"Ag": "7 Zn at 2.79 to 2.88 Å, 4 Ag (2 at 2.89 and 2 at 2.97 Å) and 2 Au at 2.98 Å", "Au": "7 Zn at 2.56 to 2.74 Å, 2 Au at 2.89 Å and 2 Ag at 2.98 Å", "Zn1": "7 Zn at 2.60 to 3.05 Å, 3 Au (1 at 2.61 and 2 at 2.69 Å) and 2 Ag at 2.87 Å [anticuboctahedron]", "Zn2": "2 Au at 2.56 and 2.60 Å, 8 Zn at 2.78 to 2.93 Å and 2 Ag at 2.88 Å [cuboctahedron]", "Zn3": "7 Zn at 2.60 to 2.93 Å, 2 Au at 2.74 Å and 3 Ag (2 at 2.79 and 1 at 2.85 Å) [anticuboctahedron]"}, "lowest_mixture_of_other_formulas": [{"formula": "AuZn3", "space_group": "Pm-3n", "share_of_atoms": 0.533, "formation_energy_eV_per_atom": -0.18, "structure_is_from": "the Materials Project"}, {"formula": "AgAuZn2", "space_group": "Fm-3m", "share_of_atoms": 0.267, "formation_energy_eV_per_atom": -0.158, "structure_is_from": "the Materials Project"}, {"formula": "Ag2Zn", "space_group": "P-62m", "share_of_atoms": 0.2, "formation_energy_eV_per_atom": -0.038, "structure_is_from": "Alexandria"}], "energy_above_that_mixture_meV_per_atom": 58}, "structure": {"cell": {"a": 8.911, "b": 2.89, "c": 12.217}, "sites": [["Ag", "4c", 0.1393, 0.25, 0.0306], ["Au", "4c", 0.1134, 0.25, 0.6451], ["Zn", "4c", 0.1183, 0.25, 0.4317], ["Zn", "4c", 0.3729, 0.25, 0.7348], ["Zn", "4c", 0.3782, 0.25, 0.3353]], "relaxed_in": "r²SCAN", "before_relaxation": {"source": "a calculated one from the Alexandria database", "space_group": "Pnma", "cell": {"a": 9.068, "b": 2.882, "c": 12.511}, "sites": [["Ag", "4c", 0.1395, 0.25, 0.0313], ["Au", "4c", 0.1126, 0.25, 0.647], ["Zn", "4c", 0.1184, 0.25, 0.4337], ["Zn", "4c", 0.373, 0.25, 0.7333], ["Zn", "4c", 0.3784, 0.25, 0.3378]]}}, "notes_on_the_results": {"notes": ["No lower state came from starting with parallel spins."]}, "run_times": {"relaxation_and_ground_state": ["The learned potential PET-MAD, first guess at the structure, which DFT may not use (20 atoms): 9 s on 4 vCPUs (AMD EPYC).", "r²SCAN single point, 2 runs (20 atoms): 33 s (108 k-points, light settings) and 44 s (32 k-points, spin-polarised) on 4 vCPUs (Intel Xeon).", "r²SCAN single point, 3 runs (20 atoms): from 15 s (108 k-points, spin-polarised, light settings) to 19 s (288 k-points) on 16 vCPUs (Intel Xeon), summing to 51 s.", "r²SCAN relaxation, 2 runs (20 atoms, 5 steps): 21 s (120 k-points) and 75 s (288 k-points) on 16 vCPUs (Intel Xeon).", "r²SCAN single point with band energies (20 atoms, 168 k-points, bands at 147 k-points): 56 s on 16 vCPUs (Intel Xeon).", "r²SCAN single point with density of states (20 atoms, 72 k-points, 576-point k-mesh for the density of states): 22 s on 16 vCPUs (Intel Xeon).", "r²SCAN+SOC single point with density of states (20 atoms, 72 k-points, 576-point k-mesh for the density of states): 2.0 min on 16 vCPUs (Intel Xeon).", "Together these used 98 vCPU-minutes."]}}